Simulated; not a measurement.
{"formula": "PuOBr", "space_group": "P4/nmm", "property": "relaxed structure and formation energy", "method": {"name": "r²SCAN+U (U = 1 eV on Pu)", "program": "dft", "known_error": "On 18 oxides and halides of Np and Pu in our tests, each left out of the fit of its elements' energies, it missed measured formation enthalpies by 0.04 eV per atom on average, but, partly against estimated enthalpies, it put some halides 0.05 to 0.27 too low."}, "notes": ["The values with spin–orbit coupling rest on a further run, with no atom moved and the spins started along c. All the others leave it out.", "The hull is built from a list of measured and predicted phases of these elements, in the same method. Most of those were relaxed by a learned potential and then loosely by DFT, which in a few left the potential's cell as it was.", "The energies of the metals with a U, and of O₂, F₂ and Cl₂, each have a shift that is fitted to measured formation enthalpies.", "The density takes Pu's mass number as 244.", "The formation energy is relative to Pu's fitted energy, O₂'s fitted energy and solid Br₂.", "Our list of phases has no other structure of this formula, so none was compared.", "The moments on plutonium are the spins alone, without the orbital moment, which opposes the spin and is usually as large or larger. The real moments on plutonium, and their order, may be quite different, or they may vanish. With five 5f electrons plutonium's real moment is about 1 μB at most, and with six it is zero, so a larger spin here doesn't mean a larger real moment.", "Plutonium has no stable isotope, so this crystal is radioactive.", "The formation energy isn't corrected for spin–orbit coupling.", "In our tests on NpO₂ and PuO₂, the gap in r²SCAN+U was 0.9 to 1.4 eV too narrow (against the measured gaps in McCleskey et al., J. Appl. Phys. 113, 013515, 2013).", "r²SCAN+U can choose the wrong magnetic order, or give one to a crystal that really has none."], "caution": "Some of these results are doubtful; see the notes after them.", "values": {"formation_energy_eV_per_atom": -2.987, "energy_above_hull_meV_per_atom": 0, "band_gap_eV": 1.21, "gap_is_direct": false, "least_direct_gap_eV": 1.26, "density_g_per_cm3": 8.56, "volume_Å3_per_atom": 22.0, "magnetic_order": "ferromagnetic", "kind_of_order_is_decided_in_this_method": false, "net_moment_μB_per_formula_unit": 5.0, "band_gap_with_spin_orbit_eV": 1.11, "dimensions_of_bonding": 2, "is_polar": false, "nearest_neighbours_Å": {"Pu–O": 2.34, "Pu–Br": 3.23}, "neighbours": {"Pu": "4 O at 2.34 Å and 4 Br at 3.23 Å", "O": "4 Pu at 2.34 Å", "Br": "4 Pu at 3.23 Å"}, "shortest_distances_of_other_pairs_Å": {"Pu–Pu": 3.73}, "lowest_mixture_of_other_formulas": [{"formula": "Pu2O3", "space_group": "Ia-3", "share_of_atoms": 0.556, "formation_energy_eV_per_atom": -3.512, "structure_is_from": "the Materials Project"}, {"formula": "PuBr3", "space_group": "C2/m", "share_of_atoms": 0.444, "formation_energy_eV_per_atom": -1.983, "structure_is_from": "the Materials Project"}], "energy_above_that_mixture_meV_per_atom": -155}, "measured": ["Measured at an unlisted temperature: a = 4.022 Å and c = 7.571 Å (Wyckoff, Crystal Structures, volume 1, 1963; COD 9009178). The relaxed volume is 7.7% larger. In the measured cell, the relaxed fractional coordinates put every atom within 0.17 Å of its measured place.", "Measured: density 9.07 g/cm³ (tetragonal, PbFCl type).", "Measured: density 9.08 g/cm³ (tetragonal).", "Measured: formation enthalpy -206.4 kcal/mol (298 K).", "Measured: formation enthalpy -872.8 kJ/mol.", "Measured: formation enthalpy -870.1 kJ/mol (298.15 K, NEA critical review).", "Measured: volume 20.41 Å³/atom (diffraction)."], "structure": {"origin_choice": 2, "cell": {"a": 3.982, "c": 8.322}, "sites": [["Pu", "2c", 0.25, 0.25, 0.1472], ["O", "2a", 0.75, 0.25, 0], ["Br", "2c", 0.25, 0.25, 0.6618]], "relaxed_in": "r²SCAN+U (U = 1 eV on Pu)", "before_relaxation": {"source": "a measured one from the Crystallography Open Database", "space_group": "P4/nmm", "origin_choice": 2, "cell": {"a": 4.022, "c": 7.571}, "sites": [["Pu", "2c", 0.25, 0.25, 0.16], ["O", "2a", 0.75, 0.25, 0], ["Br", "2c", 0.25, 0.25, 0.64]]}}, "notes_on_the_results": {"notes": ["DFT reaches this structure both by itself and after a learned potential has taken the relaxation's first steps. No distortion of lower symmetry was looked for, except any that an order of spins or orbitals brings, so the crystal may be unstable against one.", "Its volume ends 8% larger and its cell's c ends 10% longer than in the measured structure from which it began, which is beyond the usual error.", "The strongest bonds, judged by their lengths, form layers, and the shortest contact between those is Br–Br at 3.90 Å.", "The magnetic order is undecided, since the lowest states are too close to rank with confidence.", "An order of the f orbitals shifts atoms by up to 0.05 Å, which is averaged out in the structure that is given. Before that averaging, Pu has 4 O (1 at 2.28, 2 at 2.34 and 1 at 2.40 Å).", "Occupations of the f shells' natural orbitals, out of 1 for each spin, with U = 1 eV on Pu: Pu, majority 0.99 × 4, 0.98, 0.07, 0.06 and minority 0.04, 0.03 × 2, 0.02 × 4. These 5f orbitals are found without spin–orbit coupling, which would mix them, so the real states are combinations of them.", "The electrons with a U may settle in several states, and this is the lowest that a search found in this cell. The orbitals with a U have less symmetry than the starting structure, and the atoms were free to follow.", "The band gap is indirect, from a point near k = (0.21, 0.16, 0.5) to Γ. Both edges of the gap belong to the majority spin. The least direct gap within one spin lies at Γ. Here k is in the reciprocal axes of the conventional cell."]}, "run_times": {"relaxation_and_ground_state": ["r²SCAN+U single point, 18 runs (spin-polarised): from 14 s (6 atoms, 64 k-points, light settings) to 69 s (24 atoms, 16 k-points, light settings) on 4 vCPUs (AMD EPYC), summing to 7.3 min.", "r²SCAN+U search for the lowest filling of the orbitals, 5 runs (6 atoms, spin-polarised, light settings): from 14 s to 82 s (both of those: 18 k-points) on 4 vCPUs (AMD EPYC), summing to 4.8 min.", "r²SCAN+U relaxation, 6 runs (6 atoms, spin-polarised): from 29 s (48 k-points, 2 steps) to 5.5 min (128 k-points, 13 steps) on 4 vCPUs (AMD EPYC), summing to 15 min.", "r²SCAN+U relaxation, 4 runs (spin-polarised): from 74 s (6 atoms, 294 k-points, 3 steps) to 10 min (24 atoms, 80 k-points, 4 steps) on 16 vCPUs (AMD EPYC), summing to 15 min.", "r²SCAN+U single point with band energies (6 atoms, 320 k-points, bands at 103 k-points, spin-polarised): 40 s on 16 vCPUs (AMD EPYC).", "r²SCAN+U single point with band energies, 2 runs (6 atoms, spin-polarised): 26 s (48 k-points, bands at 17 k-points) and 79 s (320 k-points, bands at 21 k-points) on 4 vCPUs (AMD EPYC).", "r²SCAN+U+SOC single point with band energies (6 atoms, 48 k-points, bands at 17 k-points): 1.7 min on 4 vCPUs (AMD EPYC).", "Together these used 6.2 vCPU-hours."]}}